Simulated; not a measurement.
{"material": "Cmce CoGe₂(110) on I4/mmm Pt₂Si(112)", "family": "joints between two conductors", "design": {"substrate": "Pt2Si", "film": "CoGe2", "fit": 1}, "method": "One abrupt interface between two stoichiometric slabs in vacuum, at 0 K, with the film strained to the substrate. Indices are on the axes of each space group's standard setting. Each crystal was relaxed beforehand in r²SCAN+rVV10 in VASP. The learned potential PET-MAD ranked its faces and endings, and with D3 chose the arrangement, and but for magnetic metals and some other magnets set the film's thinning and inner displacements and each slab's far face, which DFT holds as they are. r²SCAN+rVV10 in our DFT code (PAW, 480 eV, dipole correction) relaxed up to 6 Å on each side of the interface, and the same atoms of each slab alone, for up to three pairs of endings. The values are those of the pair with the highest work of separation less the cost of its two cuts, which is the potential's. That pair's bare film is then compared, by its shape, with a table, made once beforehand, of the substrates that this library's calculations relaxed for the same cut of its face. Here the most like of them lies clearly above the lowest in a cell that tiles this one, of those with no more paired anions. So the film is also started from that lowest slab, strained to fit, and relaxed and run in the same way as the search's. It ends 0.22 J/m² lower, so the work of separation, the film's bare levels and the contact potential are that film's.", "check_against_measurements": {"summary": "The works were compared with published values for 30 pairs. The 6 pairs of solid elements, whose values rest on estimated surface energies, were 0.27 J/m² off (root mean square), but the 24 of a metal on a carbide, nitride or boride, mostly measured as liquid drops and then raised by 28% (the median by which the solid metals' calculated surface energies exceed their liquids' measured surface tensions), were 1.3 J/m² too high on average, and their differences hardly beat predicting none (1.15 against 1.26 J/m²). The work functions of 41 faces, nearly all of elements, were 0.31 eV off, and 0.11 eV too low on average. Works between other compounds, and the distance, are unchecked. About a fifth of the library was added after this comparison: most of its magnets, ordered alloys and semimetals, every crystal of over 24 atoms, and those with Pr, Nd or a noble gas.", "properties": {"work of separation": {"bar": "missed, with an error in a change of 1.18 J/m², against a bar of 0.45 and 1.44 for predicting no change", "least_change_taken_as_resolved": "1.45 J/m²"}, "contact potential": {"bar": "missed, with an error in a change of 0.41 eV, against a bar of 0.30 and 0.82 for predicting no change", "least_change_taken_as_resolved": "0.45 eV"}}}, "warnings": ["Nothing tests how far the two crystals would react in time, or whether this interface could be grown. Other faces, endings or oxygen contents can give very different values."], "caution": "Some of these results are doubtful; see the notes after them.", "substrate": {"formula": "Pt2Si", "space_group": "I4/mmm", "lattice_lengths_A": [3.938, 3.938, 5.954], "face": "(112)", "cells_in_the_ending": 1, "outer_planes_before_relaxing": "Pt₂Si, Pt₂Si at 2.0 Å", "on_the_relaxed_bare_face": "each element's outermost atom lies at a depth of 0.0 Å for Si and 0.1 Å for Pt", "bare_work_function_eV": 5.35}, "film": {"formula": "CoGe2", "space_group": "Cmce", "lattice_lengths_A": [10.748, 5.582, 5.584], "face": "(110)", "cells_in_the_ending": 1, "outer_planes_before_relaxing": "Co, Ge₂ at 0.6 Å, CoGe at 1.3 Å, CoGe at 2.4 Å", "on_the_relaxed_bare_face": "each element's outermost atom lies at a depth of 0.0 Å for Co and 0.3 Å for Ge", "note": "The lattice lengths are the unstrained crystal's, and the bare levels the strained film's.", "bare_work_function_eV": 4.6}, "fit": "2 cells of CoGe₂(110) on 3 of Pt₂Si(112), with [001] along [1-10], in 68.1 Å² and 114 atoms; the film is strained by +1.0% and −0.3% in the plane and −0.1% along its normal", "values": {"work_of_separation_J_per_m2": 2.58, "shortest_distance_across_A": 2.16, "contact_potential_eV": -0.75}, "standard_errors": {"shortest_distance_across_A": 0.03, "contact_potential_eV": 0.04}, "definitions": {"work_of_separation_J_per_m2": "The energy to part the interface into two relaxed slabs, with the film still strained.", "shortest_distance_across_A": "The shortest distance between an atom of the substrate and one of the film.", "contact_potential_eV": "The film's work function less the substrate's, on the bare faces that join.", "standard_errors": "Rough allowances for tied endings or joined cells, a field in a slab, charge in r²SCAN's bands or a semimetal's gap on the k-mesh. They aren't statistical, and leave out the method's own error."}, "search": ["the learned potential PET-MAD, with D3's dispersion, relaxed 48 placings of 3 pairs of endings, and has a work of separation of 2.89 J/m² for this one, against its own bare slabs", "Pt₂Si ends, before relaxing and in one cell of its face, in Pt₂Si, Pt₂Si at 2.0 Å", "CoGe₂ ends, before relaxing and in one cell of its face, in Co, Ge₂ at 0.6 Å, CoGe at 1.3 Å, CoGe at 2.4 Å"], "other_endings": ["with CoGe₂ ending in CoGe, Ge₂ at 0.8 Å, CoGe at 1.5 Å, CoGe at 2.6 Å, the search's own cells rank 0.07 J/m² behind in the same DFT, and that pair was taken no further", "with CoGe₂ ending in Ge, CoGe at 1.0 Å, Ge₂ at 1.7 Å, CoGe at 2.4 Å, the search's own cells rank 0.63 J/m² behind in the same DFT, and that pair was taken no further", "another pair of endings ties with the first, in this ranking or in the potential's alone, so its values could have come first"], "bonding": "shortest distance across 2.16 Å (Co–Si, the film's atom first); contacts within 1.17 times their covalent radii and 0.7 Å of both atoms' shortest: Co–Si 4.4 per nm² at 2.16–2.46 Å, Ge–Pt 8.8 per nm² at 2.47–2.71 Å, Co–Pt 11.7 per nm² at 2.51–2.97 Å", "structure": {"cell_A": [[0.0, 5.569, 0.0], [-12.229, 0.0, 0.0], [0.0, 0.0, 38.4]], "symbols": "Pt Pt Si Pt Pt Si Pt Pt Si Pt Pt Si Pt Pt Si Pt Pt Si Pt Pt Si Pt Pt Si Pt Pt Si Pt Pt Si Pt Pt Si Pt Pt Si Pt Pt Si Pt Pt Si Pt Pt Si Pt Pt Si Pt Pt Si Pt Pt Si Ge Ge Co Ge Ge Co Ge Ge Co Ge Ge Co Ge Ge Co Ge Ge Co Ge Ge Co Ge Ge Co Ge Ge Co Ge Ge Co Ge Ge Co Ge Ge Co Ge Ge Co Ge Ge Co Ge Ge Co Ge Ge Co Ge Ge Co Ge Ge Co Ge Ge Co Ge Ge Co", "substrate_atoms": 54, "positions_from_the_learned_potential_A": [[-7.78, 1.43, 7.56], [-7.78, 4.14, 7.57], [-5.74, 2.79, 7.45], [-5.75, 4.19, 9.52], [-5.75, 1.39, 9.52], [-7.79, 0.0, 9.45], [-7.82, 1.39, 11.51], [-7.82, 4.18, 11.51], [-5.78, 2.79, 11.51], [-5.77, 4.18, 13.52], [-5.79, 1.39, 13.51], [-7.81, 5.57, 13.52], [-7.81, 1.4, 15.51], [-7.81, 4.18, 15.5], [-5.78, 2.79, 15.58], [-5.86, 4.15, 17.6], [-5.86, 1.41, 17.61], [-7.8, 0.01, 17.54], [-3.7, 1.43, 7.56], [-3.7, 4.14, 7.57], [-1.66, 2.79, 7.45], [-1.67, 4.19, 9.52], [-1.67, 1.39, 9.52], [-3.71, 0.0, 9.45], [-3.74, 1.39, 11.51], [-3.74, 4.18, 11.51], [-1.71, 2.79, 11.51], [-1.72, 4.17, 13.53], [-1.72, 1.4, 13.55], [-3.74, 0.0, 13.53], [-3.75, 1.42, 15.53], [-3.73, 4.17, 15.54], [-1.72, 2.72, 15.73], [-1.63, 4.36, 17.49], [-1.46, 1.63, 18.02], [-3.83, 0.05, 17.46], [-11.85, 1.43, 7.56], [-11.85, 4.14, 7.57], [-9.82, 2.79, 7.45], [-9.83, 4.19, 9.52], [-9.82, 1.39, 9.52], [-11.87, 0.0, 9.45], [-11.89, 1.39, 11.51], [-11.9, 4.18, 11.51], [-9.86, 2.79, 11.51], [-9.87, 4.18, 13.5], [-9.87, 1.38, 13.5], [-11.93, 0.0, 13.52], [-11.95, 1.39, 15.54], [-11.94, 4.16, 15.48], [-9.88, 2.77, 15.48], [-9.91, 4.18, 17.38], [-9.88, 1.39, 17.45], [-11.88, 0.04, 17.58], [-7.4, 1.39, 30.95], [-7.07, 3.87, 30.37], [-5.55, 5.56, 29.96], [-3.64, 1.36, 29.63], [-3.66, 4.14, 29.55], [-1.75, 5.52, 28.86], [-6.31, 1.86, 28.69], [-5.83, 4.64, 27.82], [-4.3, 2.73, 27.61], [-2.41, 1.34, 27.05], [-2.39, 4.11, 27.04], [-6.58, 2.75, 26.45], [-5.02, 0.83, 26.24], [-4.53, 3.61, 25.36], [-2.99, 5.49, 25.14], [-7.21, 1.35, 24.59], [-7.18, 4.13, 24.55], [-5.25, 5.5, 23.95], [-3.71, 1.83, 23.77], [-3.17, 4.59, 22.87], [-1.67, 2.69, 22.61], [-5.89, 1.3, 22.09], [-5.85, 4.11, 22.12], [-3.95, 2.71, 21.5], [-2.31, 0.81, 21.35], [-1.86, 3.33, 19.97], [-6.53, 5.45, 20.11], [-4.65, 1.29, 19.77], [-4.64, 4.09, 19.75], [-2.85, 5.44, 19.37], [-1.28, 1.39, 30.95], [-0.95, 3.87, 30.37], [-11.66, 5.56, 29.96], [-9.75, 1.36, 29.63], [-9.77, 4.14, 29.55], [-7.86, 5.52, 28.86], [-0.19, 1.86, 28.69], [-11.94, 4.64, 27.82], [-10.42, 2.73, 27.61], [-8.53, 1.34, 27.05], [-8.51, 4.11, 27.04], [-0.46, 2.75, 26.45], [-11.13, 0.83, 26.24], [-10.65, 3.61, 25.36], [-9.11, 5.49, 25.14], [-1.09, 1.35, 24.59], [-1.07, 4.13, 24.55], [-11.38, 5.5, 23.95], [-9.83, 1.85, 23.81], [-9.35, 4.66, 22.92], [-7.78, 2.7, 22.67], [-12.02, 1.3, 22.13], [-12.08, 4.13, 22.05], [-10.13, 2.73, 21.58], [-8.46, 0.91, 21.33], [-8.09, 3.75, 20.63], [-0.44, 5.37, 19.89], [-10.76, 1.28, 19.79], [-10.77, 4.02, 19.69], [-8.91, 5.42, 19.4]], "relaxed_positions_A": [[-7.78, 1.43, 7.56], [-7.78, 4.14, 7.57], [-5.74, 2.79, 7.45], [-5.75, 4.19, 9.52], [-5.75, 1.39, 9.52], [-7.79, 0.0, 9.45], [-7.82, 1.39, 11.51], [-7.82, 4.18, 11.51], [-5.78, 2.79, 11.51], [-5.77, 4.18, 13.52], [-5.79, 1.39, 13.51], [-7.81, 5.57, 13.52], [-7.82, 1.4, 15.51], [-7.82, 4.18, 15.5], [-5.79, 2.79, 15.57], [-5.85, 4.15, 17.59], [-5.87, 1.41, 17.61], [-7.8, -0.0, 17.56], [-3.7, 1.43, 7.56], [-3.7, 4.14, 7.57], [-1.66, 2.79, 7.45], [-1.67, 4.19, 9.52], [-1.67, 1.39, 9.52], [-3.71, 0.0, 9.45], [-3.74, 1.39, 11.51], [-3.74, 4.18, 11.51], [-1.71, 2.79, 11.51], [-1.72, 4.17, 13.53], [-1.72, 1.4, 13.54], [-3.74, 0.01, 13.52], [-3.75, 1.42, 15.53], [-3.74, 4.18, 15.52], [-1.72, 2.73, 15.7], [-1.62, 4.37, 17.47], [-1.5, 1.63, 17.95], [-3.86, 0.04, 17.44], [-11.85, 1.43, 7.56], [-11.85, 4.14, 7.57], [-9.82, 2.79, 7.45], [-9.83, 4.19, 9.52], [-9.82, 1.39, 9.52], [-11.87, 0.0, 9.45], [-11.89, 1.39, 11.51], [-11.9, 4.18, 11.51], [-9.86, 2.79, 11.51], [-9.86, 4.18, 13.5], [-9.86, 1.37, 13.5], [-11.93, 0.01, 13.52], [-11.94, 1.4, 15.52], [-11.93, 4.17, 15.46], [-9.87, 2.77, 15.47], [-9.94, 4.19, 17.38], [-9.88, 1.4, 17.46], [-11.89, 0.07, 17.6], [-7.34, 1.38, 30.97], [-7.02, 3.85, 30.39], [-5.5, 5.55, 29.98], [-3.58, 1.34, 29.65], [-3.61, 4.13, 29.57], [-1.7, 5.51, 28.88], [-6.25, 1.84, 28.71], [-5.77, 4.63, 27.84], [-4.25, 2.71, 27.63], [-2.36, 1.33, 27.08], [-2.34, 4.1, 27.07], [-6.52, 2.73, 26.48], [-4.96, 0.82, 26.27], [-4.48, 3.59, 25.38], [-2.94, 5.48, 25.16], [-7.15, 1.33, 24.61], [-7.13, 4.12, 24.58], [-5.19, 5.5, 23.96], [-3.66, 1.83, 23.78], [-3.14, 4.61, 22.88], [-1.67, 2.7, 22.6], [-5.87, 1.29, 22.11], [-5.84, 4.11, 22.12], [-3.92, 2.7, 21.46], [-2.28, 0.8, 21.35], [-1.9, 3.33, 19.96], [-6.55, 5.44, 20.06], [-4.68, 1.29, 19.77], [-4.64, 4.11, 19.75], [-2.84, 5.48, 19.35], [-1.23, 1.38, 30.97], [-0.9, 3.85, 30.39], [-11.61, 5.55, 29.98], [-9.7, 1.34, 29.65], [-9.72, 4.13, 29.57], [-7.81, 5.51, 28.88], [-0.14, 1.84, 28.71], [-11.89, 4.63, 27.84], [-10.36, 2.71, 27.63], [-8.48, 1.33, 27.08], [-8.45, 4.1, 27.07], [-0.41, 2.73, 26.48], [-11.08, 0.82, 26.27], [-10.6, 3.59, 25.38], [-9.06, 5.48, 25.16], [-1.04, 1.33, 24.61], [-1.01, 4.12, 24.58], [-11.32, 5.51, 23.96], [-9.78, 1.84, 23.82], [-9.3, 4.65, 22.91], [-7.77, 2.71, 22.65], [-12.01, 1.33, 22.16], [-12.07, 4.14, 22.06], [-10.11, 2.72, 21.55], [-8.43, 0.88, 21.34], [-8.07, 3.67, 20.56], [-0.48, 5.36, 19.9], [-10.76, 1.24, 19.8], [-10.79, 4.03, 19.7], [-8.93, 5.41, 19.41]], "largest_force_eV_per_A": 0.025}, "notes_on_the_results": {"warnings": ["Alone, the slab of CoGe₂ has rearranged, moving an atom of Co by 2.2 Å. Its bare levels are that slab's, and the work is measured against it.", "The joined cell is the search's own, and wasn't started again from the lower bare film, so it may not be the lowest. A lower one would have a higher work, and could have another line-up and dipole.", "The comparison with measurements had each search's own bare slabs and joined cell, so it doesn't test a work that is found this way."]}, "run_times": ["structure search with the learned potential PET-MAD and D3 (114 atoms): 255 s on 16 vCPUs (AMD EPYC).", "r²SCAN+rVV10 relaxation of a slab in our DFT code, 7 runs (54 to 114 atoms): 77 to 735 s each on 16 vCPUs (AMD EPYC, Intel Xeon).", "r²SCAN+rVV10 single point of a slab in our DFT code, 7 runs (54 to 114 atoms): 51 to 400 s each on 16 vCPUs (AMD EPYC, Intel Xeon).", "r²SCAN+rVV10 relaxation of the film that starts from the table's slab in our DFT code (60 atoms): 124 s on 16 vCPUs (Intel Xeon).", "r²SCAN+rVV10 single point of the film that starts from the table's slab in our DFT code (60 atoms): 117 s on 16 vCPUs (Intel Xeon)."]}